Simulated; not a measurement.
{"formula": "TaRh3Ga2", "space_group": "P4/mmm", "property": "electric field gradients and quadrupole couplings", "method": {"name": "r²SCAN", "program": "dft", "known_error": "In our tests on 74 crystals, 83 quadrupole couplings of various elements lay typically 10% from the measured ones, and within 25% four times in five, though small ones can be far off."}, "notes": ["The gradients are for atoms at rest. Vzz is the tensor's principal value of largest size. A coupling is the size of eQVzz/h, for the isotope's tabulated quadrupole moment Q (Stone, IAEA, INDC(NDS)-0833, 2021). A site's number counts its element's sites in the structure's order.", "Spin–orbit coupling is left out, which can move the gradients at and beside Ta. In our tests it moved some heavy elements' by next to nothing, and Bi's in Bi₂Se₃ by over half."], "caution": "Some of these results are doubtful; see the notes after them.", "structure": {"cell": {"a": 2.907, "c": 10.064}, "sites": [["Ta", "1a", 0, 0, 0], ["Rh", "1d", 0.5, 0.5, 0.5], ["Rh", "2h", 0.5, 0.5, 0.189], ["Ga", "2g", 0, 0, 0.3424]], "relaxed_in": "r²SCAN", "starting_structure": "a calculated one from the Alexandria database"}, "values": {"sites": {"Ta": {"Vzz_1e21_V_per_m2": null}, "Rh1": {"Vzz_1e21_V_per_m2": 1.48, "asymmetry": 0.0}, "Rh2": {"Vzz_1e21_V_per_m2": null}, "Ga": {"Vzz_1e21_V_per_m2": -1.31, "asymmetry": 0.0, "Vzz_axis": "along c", "isotope": "69Ga", "quadrupole_coupling_size_MHz": 5.42, "highest_NQR_line_MHz": 2.71}}}, "ground_state": {"method": "r²SCAN", "program": "dft", "energy_above_hull_meV_per_atom": 20, "magnetic_order": "none"}, "notes_on_the_results": {"notes": ["In 10²¹ V/m², Vzz comes out as +0.38 (asymmetry 0.00) at Ta and +0.14 (asymmetry 0.00) at Rh2. That isn't given as a value, since it changes much with the k-points.", "By Löwdin's projections, Ga's p orbital along the axis of Vzz holds 0.80 electrons, and the two across it 0.73 each on average. These counts move charge from anions to cations, so they compare only between sites with like neighbours, and to about 0.03 electron. In our tests an imbalance of under 0.2 electron followed the gradient poorly.", "At Rh1, a coarser mesh of k-points may change the gradient by up to a quarter, or by 0.04 × 10²¹ V/m² where it is small."]}, "run_times": {"this_property": ["r²SCAN single point with electric field gradients (6 atoms, 4,704 k-points): 14 s on 16 vCPUs (AMD EPYC).", "r²SCAN single point with electric field gradients (6 atoms, 2,312 k-points): 18 s on 4 vCPUs (AMD EPYC).", "r²SCAN single point (6 atoms, 1,014 k-points): 15 s on 4 vCPUs (AMD EPYC).", "Together these used 5.9 vCPU-minutes."]}}